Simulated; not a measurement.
{"formula": "K3La2ScSe6", "space_group": "C2/m", "property": "spin–orbit splittings at the band edges", "method": {"name": "r²SCAN with spin–orbit coupling", "program": "dft", "known_error": "In our tests on 11 semiconductors with no atom heavier than tellurium, r²SCAN's split-off energies were typically 5% under the measured ones (in Carrier and Wei, arXiv:cond-mat/0403409), while its gaps are usually too narrow, and its spin splittings have had only one test against measurement (Sakano et al., arXiv:1205.3005)."}, "notes": ["The bands, and so the gap, were made self-consistent with spin–orbit coupling, with no atom moved.", "The crystal has an inversion, which with time reversal keeps every level twofold, so no band's spins are split.", "Coordinates of k are in the reciprocal axes of the conventional cell.", "The remaining notes are on the crystal's structure and ground state.", "The gap in r²SCAN+rVV10 is typically 20 to 30% too narrow, by our tests."], "caution": "Some of these results are doubtful; see the notes after them.", "structure": {"cell": {"a": 7.402, "b": 12.824, "c": 7.934, "beta": 108.23}, "sites": [["K", "2a", 0, 0, 0], ["K", "4g", 0, 0.3298, 0], ["La", "4h", 0, 0.1663, 0.5], ["Sc", "2d", 0, 0.5, 0.5], ["Se", "4i", 0.2602, 0, 0.7091], ["Se", "8j", 0.225, 0.3447, 0.709]], "relaxed_in": "r²SCAN+rVV10", "starting_structure": "a calculated one from the Alexandria database"}, "values": {"r²SCAN_gap_without_the_coupling_eV": 2.3, "r²SCAN_gap_with_the_coupling_eV": 2.17, "valence_top_at": "Γ", "conduction_bottom_at": "zone-boundary point k = (0, 1, 0)", "valence_spin_splitting_meV": 0, "valence_spin_splitting_coefficient_α_eV_Å": 0, "conduction_spin_splitting_meV": 0, "conduction_spin_splitting_coefficient_α_eV_Å": 0}, "ground_state": {"method": "r²SCAN+rVV10", "program": "dft", "energy_above_hull_meV_per_atom": 24, "magnetic_order": "none"}, "notes_on_the_results": {"notes": ["Without the coupling, the valence edge at Γ has three levels within 260 meV. With it, the second pair of levels there lies 146 meV lower than the first, and the third 514 meV lower. The closest fit to one threefold level has a split-off energy of 378 meV. That doesn't count as a value, since without the coupling another level lies only 261 meV beyond them, and may be among those pairs.", "Without the coupling, the conduction edge isn't a threefold level that lies clear of the other bands, so it gets no split-off energy."]}, "run_times": {"this_property": ["r²SCAN single point, 2 runs (12 atoms): 14 s (3×3×3 k-mesh) and 26 s (108 k-points) on 4 vCPUs (Intel Xeon).", "r²SCAN single point with band energies (12 atoms, 3×3×3 k-mesh, bands at 69 k-points): 11 s on 16 vCPUs (Intel Xeon).", "r²SCAN single point with band energies (12 atoms, 3×3×3 k-mesh, bands at 32 k-points): 28 s on 4 vCPUs (Intel Xeon).", "r²SCAN+SOC single point with band energies (12 atoms, 3×3×3 k-mesh, with a search for the band edges over many further k-points): 20 s on 16 vCPUs (Intel Xeon).", "Together these used 13 vCPU-minutes."]}}